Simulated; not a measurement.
{"formula": "HoMnO3", "space_group": "P6_3cm", "property": "the elastic constants, and the bulk, shear and Young's moduli", "method": {"name": "small strains, starting from the crystal as relaxed in revPBE+D3", "program": "our DFT code", "run_in": "revPBE+D3", "as_run": ["Our DFT code strained the relaxed crystal, in revPBE+D3."], "in_general": "The cell is strained slightly along each independent direction, its atoms are relaxed, and the elastic constants are read from the stresses, in the ground state's own method and magnetic order. The moduli are Hill's means for a dense polycrystal at 0 K. They say how a perfect crystal gives at first, and nothing of when it yields or breaks. Our DFT code, VASP or ABINIT gives the forces and stresses, and our own scripts fit the constants to them. Outside our DFT code they also relax the atoms, and they correct VASP's stress for its cutoff.", "caveats": ["Our PAW files hold the 4f electrons of Ho in the core, as those of a trivalent ion, so its 4f moments and levels are left out unless a method treats that shell by name."]}, "notes": ["Our DFT code strained the relaxed crystal, in revPBE+D3."], "values": {"bulk_modulus_in_GPa": 158, "shear_modulus_in_GPa": 71, "Young's_modulus_in_GPa": 186}, "structure": {"cell": {"a": 6.085, "c": 11.484}, "sites": [["Ho", "2a", 0, 0, 0], ["Ho", "4b", "1/3", "2/3", 0.0486], ["Mn", "6c", 0.3339, 0, 0.278], ["O", "2a", 0, 0, 0.301], ["O", "4b", "1/3", "2/3", 0.2583], ["O", "6c", 0.3036, 0, 0.1149], ["O", "6c", 0.3623, 0, 0.4408]], "relaxed_in": "revPBE+D3", "starting_structure": "a measured one from the Crystallography Open Database"}, "notes_on_the_results": {"notes": ["Elastic constants in GPa (atoms relaxed under strains of about 1%, x along a and y in the plane of a and b, averaged over magnetic domains): C₁₁ = 213, C₁₂ = 107, C₁₃ = 122, C₃₃ = 323, C₄₄ = 92.3.", "A polycrystal, by Hill's mean: bulk modulus 158 GPa, shear modulus 71.5 GPa, Young's modulus 186 GPa, Poisson's ratio 0.30."], "on_the_method": {"caveats": ["Its ground state is ferrimagnetic by opposed spins, unequal in size or number, on sites that are all alike in the starting structure."]}}, "run_times": {"this_calculation": ["Our DFT code, revPBE+D3 relaxation in a fixed cell for the elastic constants, 7 runs (30 atoms, 144 k-points, spin-polarised): from 3.1 min (4 steps) to 17 min (12 steps) on 16 vCPUs, summing to 70 min."]}}